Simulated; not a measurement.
{"formula": "Hg3TeS2", "space_group": "Cc", "property": "electronic permittivity and Born charges", "method": {"name": "HSE06 perturbation theory, with the ions held, on the structure from r²SCAN+rVV10", "program": "dft", "known_error": "In our tests of HSE06 on 19 crystals without moments, the electronic permittivity was typically 2% from the measured one, and at worst 35% too low."}, "notes": ["HSE06, or a U, can also open a gap in a crystal that is really a metal, and an insulator's response then doesn't apply to it.", "The structure's stability wasn't tested in HSE06."], "caution": "Some of these results are doubtful; see the notes after them.", "structure": {"cell": {"a": 7.459, "b": 12.968, "c": 7.46, "beta": 109.43}, "sites": [["Hg", "4a", 0, 0.0798, 0], ["Hg", "4a", 0.0254, 0.2373, 0.5075], ["Hg", "4a", 0.0299, 0.3971, 0.0336], ["Te", "4a", 0.3967, 0.0842, 0.1377], ["S", "4a", 0.3907, 0.2595, 0.6401], ["S", "4a", 0.392, 0.4174, 0.1359]], "relaxed_in": "r²SCAN+rVV10", "starting_structure": "a calculated one from the Alexandria database"}, "values": {"electronic_permittivity": null, "refractive_index": null, "principal_refractive_indices": null, "birefringence": null, "reflectance_below_the_gap": null, "electronic_polarisability_Å3_per_formula_unit": null, "electronic_permittivity_tensor": null, "born_charges_e": null}, "ground_state": {"method": "r²SCAN+rVV10", "program": "dft", "energy_above_hull_meV_per_atom": 43, "magnetic_order": "none"}, "notes_on_the_results": {"notes": ["The numbers that follow are only as calculated, and are too unsure to count as results. The response to a field didn't converge with the k-points of our usual mesh, and no finer one was run. The DFT code puts the error of ε∞ at 18. In HSE06 the least direct gap is under our limit of 0.3 eV, below which the response to a field may not be converged.", "Electronic permittivity ε∞, with the ions held: 9.95 along b, and from 9.53 to 10.16 in the plane of a and c, with a mean of 9.88. Well below the gap and above the vibrations, the mean gives a refractive index of 3.143, and the birefringence is 0.102.", "Born charges in e, as means over directions: Hg1 +2.92, Hg2 +2.91, Hg3 +2.87, Te −2.27, S1 −3.23, S2 −3.21.", "The crystal has no gap in r²SCAN+rVV10, and a separate run found one of 0.12 eV in HSE06. Band gap in HSE06, with spin–orbit coupling: none, or under 0.05 eV, against 0.12 eV without it.", "Where the gap without exact exchange is narrow or closed, as it is here, HSE06's electronic permittivity can be far off.", "The remaining notes are on the crystal's structure and ground state.", "The ground state's bands, in r²SCAN+rVV10, touch or overlap only slightly, and that functional can close a real gap."]}, "run_times": {"this_property": ["HSE06 single point (12 atoms, 3×3×3 k-mesh): 34 s on 16 vCPUs (AMD EPYC).", "HSE06 DFPT permittivity and Born charges with their ground state (12 atoms, 3×3×3 k-mesh, 6×6×6 k-mesh for the field's response in a reduced basis, 2×2×2 k-mesh for the exact exchange in that response): 45 min on 32 vCPUs (AMD EPYC).", "Together these used 24 vCPU-hours."]}}